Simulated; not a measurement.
{"formula": "LiCrO2", "space_group": "Fd-3m", "property": "orbital make-up of the electronic states", "method": {"name": "r²SCAN+U (U = 1 eV on Cr), with Löwdin's projections of the states", "program": "our DFT code", "known_error": "In our tests on eleven compounds of Cr to Ni, VASP's U, which acts on other orbitals than our DFT code's, gave the d states 1 to 9 points more of the valence edge, in one made the lowest empty state another band's, and moved the d states' centre up by up to 0.4 eV and the anion's p down by up to 0.6 in the five where those were compared, while another choice of orbitals often changes a share by 10 to 60% of itself."}, "notes": ["Our DFT code projects the states on free atoms' orbitals, made orthogonal by Löwdin's method, and our own script averages over energy, so counts and shares are approximate.", "A shell's centre is the mean energy of the middle 80% of its filled states, over all its element's atoms, and its marks are the means around their 10% and 90% points. Its count includes its share of the bonds, so a formally empty shell has one too.", "What a shell has below the lowest energy that is counted, as in the 2s bands of N, O and F, is left out, so its count can be short.", "Energies are from the valence-band top, and states are counted down to −12 eV. A shell may have gaps between its marks, so its centre is a mean and needn't be a level. Weight in a distant band can pull a mark far out, and the centre too.", "The U lowers the filled states of the shell that it acts on and raises the empty ones, so these figures depend on its size.", "The shares of the highest filled and the lowest empty state are means over any states that are degenerate with them. Those within 0.3 eV can differ, since a flatter band nearby can outweigh that state.", "The rest of the states lies in shells that aren't named, such as most elements' outer s, or in no orbital, as between the atoms. Most metals' empty p shells aren't projected on, so their neighbours' counts and shares take in part of that weight.", "The remaining notes are on the crystal's structure and ground state.", "In our tests on oxides, the gap in r²SCAN with a U missed measured ones by 0.5 eV on average, and was about as often too wide as too narrow.", "r²SCAN+U can choose the wrong magnetic order, or give one to a crystal that really has none."], "caution": "The crystal's structure or ground state is in some doubt; see the notes after the results.", "structure": {"origin_choice": 2, "cell": {"a": 8.229}, "sites": [["Li", "16c", 0, 0, 0], ["Cr", "16d", 0.5, 0.5, 0.5], ["O", "32e", 0.2574, 0.2574, 0.2574]], "relaxed_in": "r²SCAN+U (U = 1 eV on Cr)", "starting_structure": "a calculated one from the Open Quantum Materials Database"}, "values": {"filled_shells": {"Cr 3d": {"electrons_per_atom": 4.1, "centre_eV": -2.36, "lower_mark_eV": -5.5, "upper_mark_eV": -0.3}, "O 2p": {"electrons_per_atom": 5.1, "centre_eV": -3.64, "lower_mark_eV": -5.5, "upper_mark_eV": -1.4}}, "shares_within_0.3_eV_of_the_valence_band_top_percent": {"Cr 3d": 65, "O 2p": 32, "the rest": 3}, "shares_within_0.3_eV_of_the_conduction_band_bottom_percent": {"Cr 3d": 77, "O 2p": 15, "the rest": 7}, "shares_of_the_highest_filled_state_percent": {"Cr 3d": 61, "O 2p": 36, "the rest": 3}, "shares_of_the_lowest_empty_state_percent": {"Cr 3d": 74, "O 2p": 14, "the rest": 12}}, "ground_state": {"method": "r²SCAN+U", "program": "our DFT code", "energy_above_hull_meV_per_atom": 0, "magnetic_order": "antiferromagnetic"}, "notes_on_the_results": {"notes": ["The remaining notes are on the crystal's structure and ground state.", "In its magnetic order, a distortion strains the crystal by up to 0.3% and shifts atoms by up to 0.01 Å, which is averaged out in the structure that is given."]}, "run_times": {"this_property": ["Our DFT code, r²SCAN+U single point with density of states (32 atoms, 75 k-points, 700-point k-mesh for the density of states, spin-polarised): 2.7 min on 16 vCPUs (Intel Xeon)."]}}